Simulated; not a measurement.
{"property": "adsorption energy", "adsorbate": "EtOH", "adsorbate_name": "ethanol", "adsorbate_formula": "C2H6O", "surface": "bare α-MoO₃(010)", "series": ["Adsorption of water and the alcohols, ROH, on bare α-MoO₃(010), changing the group R", "Adsorption of ethyl compounds, EtX, on bare α-MoO₃(010), changing the head group X", "Adsorption of EtOH on bare oxides, changing the oxide"], "definition": "The energy of the slab with one adsorbate, less those of the relaxed clean slab and the free adsorbate, so that a negative one means binding. It has no zero-point, thermal or spin–orbit term.", "method": "Plane-wave PAW DFT, with a dipole correction and Gaussian smearing of 0.01 eV, extrapolated to none. r²SCAN+rVV10 relaxed the slabs at a cutoff of 570 eV with a shifted 2×2 mesh. rev-vdW-DF2, RPBE-D3, HSE06-D3 and ωB97M-V are self-consistent single points on those structures, at 510 eV (570 for ωB97M-V). D3 is the dftd3 library's, with zero damping for RPBE and Becke–Johnson damping for HSE06. The free adsorbate is in a box, at Γ, relaxed from a conformer that the learned potential OrbMol chose. The DFT code's cutoffs are the middle of a smooth edge, and its single points have its search for lower electronic states. The slab's runs have no spin, and that with the adsorbate was tested for a magnetic state.", "slab": "The slab was cut from the bulk crystal, with one double layer of octahedra, of which the lower Mo and two in three of their O are held. Its cell has 54 O and 18 Mo, and one adsorbate on one side, which is 0.77 per nm².", "search": "The learned potential PET-MAD with D3 proposed poses from 80 starts and 48 further moves. DFT took a few steps in 10 trials, and went on to relax 4. The search was for the whole molecule, and didn't look for its reactions, whose products may lie much lower. Starts were put in contact, so a barrier may lie between the gas and a structure here.", "known_errors": "Against 25 measured energies of small molecules on bare MgO, TiO₂ and ZnO, r²SCAN+rVV10 passed our check. It missed them by 0.12 eV on average (20% of their mean), always binding too strongly, and changes between like cases by 0.08 eV (23%). The other methods' errors in the energies were 9% in rev-vdW-DF2, 17% in RPBE-D3, 24% in HSE06-D3 and 19% in ωB97M-V. In 76 adsorptions of molecules on silicon and, less often, its oxide and nitride, mostly weak ones, the mean differences from our values corrected to CCSD(T) were 8% (0.05 eV) for r²SCAN+rVV10, 10% for rev-vdW-DF2, 12% for ωB97M-V, 15% for RPBE-D3 and 17% for HSE06-D3. In 70 random cases, two searches that were at least as thorough as this one differed by over 0.05 eV in five (by up to 1.2 eV, or about 50%), and in a sixth only one of them found a minimum with the molecule whole. So a lower structure is missed in a few per cent or more. In 25 cases, 1.3 to 2 times the area moved the energy by 0.02 eV on average (1%), and 0.19 at most. In 27 cases on nine crystalline faces, a slab half as thick again moved it by 0.01 eV on average (1%) and 0.08 at most, but on rutile TiO₂(110) the thickness moved it by up to 0.3 eV (12%).", "notes": ["The face's indices are those of the setting Pbnm. The slab is one sheet, which is too thin for a step that removes Mo."], "adsorption_energy_eV": {"r²SCAN+rVV10": -0.41, "rev-vdW-DF2": -0.3, "RPBE-D3": -0.29, "HSE06-D3": -0.32, "ωB97M-V": -0.38}, "agreement": "The 5 functionals agree on the sign. They span 0.12 eV, or 29% of r²SCAN+rVV10's value.", "in_r²SCAN+rVV10": {"geometry": {"about": "A bond here is a distance within 0.4 Å of the sum of two covalent radii, or 0.3 Å with H.", "binding": "No atom of it is within bonding distance of the surface, and it has no ordinary hydrogen bond.", "pair_that_comes_nearest_to_a_bond_ang": {"adsorbate H to surface O": 2.27}, "height_of_its_lowest_O_over_the_outermost_O_ang": 0.82, "largest_move_in_the_slab_but_for_H_ang": {"O": 0.14}, "shortest_distance_to_its_periodic_images_ang": 7.99}, "parts_of_the_energy_eV": {"straining_the_slab": 0.03, "straining_the_adsorbate": 0.01, "joining_the_two_in_those_shapes": -0.45}, "rVV10's_term_within_the_whole_eV": -0.2, "bader_charges_e": {"net_on_the_adsorbate's_atoms": 0.03}, "dipole_of_the_free_adsorbate_debye": 1.54, "shift_of_the_vacuum_level_on_adsorption_eV": -0.45, "other_relaxed_structures": [{"binding": "No atom of it is within bonding distance of the surface. It donates 1 hydrogen bond.", "energy_from_the_same_zero_eV": -0.27}], "structure": {"about": "In Å, from the slab's nearest atom, with z along the outward normal.", "cell_ang": [[11.036, 0.0, 0.0], [0.0, 11.71, 0.0], [0.0, 0.0, 27.0]], "adsorbate": ["C 3.07 2.38 2.89", "C 1.90 2.81 2.05", "O 1.81 2.06 0.83", "H 4.00 2.49 2.34", "H 2.98 1.33 3.19", "H 3.13 2.98 3.80", "H 0.95 2.72 2.60", "H 2.00 3.85 1.75", "H 1.64 1.15 1.07"], "nearest_atoms_of_the_slab": ["O 0.00 0.00 0.00", "O 3.80 4.04 0.02", "O 3.72 0.01 0.00", "O -0.09 4.05 0.02", "O 0.00 1.96 -1.83", "O 3.71 1.96 -1.84", "Mo 0.01 0.22 -1.66", "O 1.86 3.82 -2.13", "O 1.86 -0.06 -2.18", "Mo 3.70 0.22 -1.65", "Mo 0.01 4.13 -1.64", "Mo 3.70 4.13 -1.64"]}}, "orbital_levels_from_the_vacuum_eV": {"about": "A thin slab's edges differ from a thick crystal's, and may be those of either face. An empty level within 1.2 eV of the vacuum is left out.", "r²SCAN+rVV10": {"clean_slab_over_the_whole_zone": {"highest_filled": -8.9, "lowest_empty": -6.58}, "free_adsorbate": {"highest_filled": -6.51}, "clean_slab_on_the_mesh": {"highest_filled": -9.01, "lowest_empty": -6.4}, "with_the_adsorbate_on_the_mesh": {"highest_filled": -6.85, "lowest_empty": -5.94, "shares_of_those_on_the_adsorbate": [0.96, 0.0]}}, "HSE06": {"clean_slab_over_the_whole_zone": {"highest_filled": -9.62, "lowest_empty": -6.35}, "free_adsorbate": {"highest_filled": -7.46}, "clean_slab_on_the_mesh": {"highest_filled": -9.74, "lowest_empty": -6.15}, "with_the_adsorbate_on_the_mesh": {"highest_filled": -7.71, "lowest_empty": -5.71, "shares_of_those_on_the_adsorbate": [0.97, 0.0]}}}, "runs_below": "They are those on the slab with its adsorbate, and any that ran out of memory. The references' had like inputs, and are left out with their warnings. The first steps were stopped after six on purpose, which the DFT code can call a failure.", "run_times": ["search for poses with the learned potential PET-MAD-S 1.6.0 and D3 (81 atoms): 977 s on 16 vCPUs (Intel Xeon).", "r²SCAN+rVV10 first steps from several poses in the DFT code, 3 runs (81 atoms): 715 to 1,299 s each on 8 vCPUs (Intel Xeon).", "r²SCAN+rVV10 relaxation, 4 runs (81 atoms): 310 to 878 s each on 8 vCPUs (AMD EPYC, Intel Xeon).", "r²SCAN+rVV10 single point, 2 runs (81 atoms): 1,213 to 2,057 s each on 8 vCPUs (Intel Xeon).", "rev-vdW-DF2 and RPBE single points (81 atoms): 125 s on 8 vCPUs (Intel Xeon).", "HSE06 single point (81 atoms): 1,093 s on 8 vCPUs (Intel Xeon).", "run in the DFT code that needed more memory: 1,795 s on 8 vCPUs (Intel Xeon).", "ωB97M-V single point (81 atoms): 6,392 s on 16 vCPUs (Intel Xeon)."]}